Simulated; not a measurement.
{"formula": "NbNiPt14", "space_group": "P4/mmm", "property": "magnetic ground state among collinear orders", "method": {"name": "r²SCAN", "program": "dft", "known_error": "On metals of V to Ni other than oxides and halides in our tests, it told rightly whether a magnet has a net moment or is an antiferromagnet in 82 of 96, made strong magnets' net moments 14% too large on average, and gave moments to 13 of 22 that have no magnetic order. Its competing phases and elements may have used any of our builds. Put on one zero, their energies agreed within 0.13 meV per atom in nine of ten, but about one magnetic run in fifty ended in another state."}, "notes": ["The moments are spins alone, and a site's is that within a sphere whose radius is about 0.4 of its atom's shortest bond.", "A label such as Pt4 counts that element's sites, in the structure's order.", "The values with spin–orbit coupling rest on a further run, with no atom moved and the spins started along c. All the others leave it out.", "Plain r²SCAN's moments in the antiferromagnetic metals that we tested were about right where the measured ones are large, but 1 to 2 μB too high where those are about 2 μB or less. Plain r²SCAN also gives moments, small or large, to many metals that have no magnetic order."], "caution": "Some of these results are doubtful; see the notes after them.", "structure": {"cell": {"a": 5.547, "c": 7.88}, "sites": [["Nb", "1a", 0, 0, 0], ["Ni", "1c", 0.5, 0.5, 0], ["Pt", "1b", 0, 0, 0.5], ["Pt", "1d", 0.5, 0.5, 0.5], ["Pt", "2e", 0, 0.5, 0.5], ["Pt", "2f", 0, 0.5, 0], ["Pt", "8r", 0.2512, 0.2512, 0.2418]], "relaxed_in": "r²SCAN", "starting_structure": "a calculated one from the Alexandria database"}, "values": {"magnetic_order": "antiferromagnetic", "kind_of_order_is_decided_in_this_method": true, "net_moment_μB_per_formula_unit": 0.0, "site_moments_μB": {"Ni": [1.13, -1.13], "Pt4": [0.07, -0.07], "Pt5": [0.07, -0.07]}, "with_spin_orbit": {"sizes_of_spin_moments_μB": {"Ni": 1.08}}, "without_it_on_the_same_k_points": {"sizes_of_spin_moments_μB": {"Ni": 1.14}}, "list_of_orders": [{"order": "the ground state's order (spins opposed in none of the Ni–Ni pairs at 5.55 Å and all at 7.87 Å)", "energy_meV_per_magnetic_atom": -18.7}, {"order": "spins opposed in half of the Ni–Ni pairs at 5.55 Å and none at 7.87 Å", "energy_meV_per_magnetic_atom": -13.3}, {"order": "parallel spins", "energy_meV_per_magnetic_atom": 0}, {"order": "spins opposed in all of the Ni–Ni pairs at 5.55 Å and all at 7.87 Å", "energy_meV_per_magnetic_atom": 0.4}]}, "ground_state": {"method": "r²SCAN", "program": "dft", "energy_above_hull_meV_per_atom": 37}, "notes_on_the_results": {"notes": ["By their coarse meshes of k-points, the list's energies can be several meV off.", "Spins are parallel out to 7.84 Å, and opposed in all of the Ni–Ni pairs at 7.88 Å and in all at 9.64 Å. The spins form alternating (001) layers, 7.9 Å apart.", "This is the lowest state found from seven collinear starts. The list's distances and energies, per Ni, are from rougher runs with fewer k-points, on the structure relaxed from parallel spins. With the two compared states relaxed and with the full k-points, this state lies 22 meV per Ni below parallel spins. The list leaves out further states, from +11.0 up."]}}